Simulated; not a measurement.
{"formula": "KCu2AsBr6", "space_group": "R-3", "property": "refractive index and optical absorption", "method": {"name": "r²SCAN+rVV10 by independent particles, moved to HSE06's gap, without excitons, local fields, phonons or spin–orbit coupling", "program": "dft", "known_error": "In our tests on 54 crystals with direct gaps over 1.2 eV, it missed the refractive index measured below the gap by 3% on average, while Abbe numbers were about a quarter too high, and absorption near the edge was often only half the measured."}, "notes": ["The onsets share the error of HSE06's gap. In our tests on 80 compounds of Cu or Ag, HSE06 missed the measured gap by 0.35 eV on average, and was usually too narrow.", "Coordinates of k are in the reciprocal axes of the conventional cell.", "The remaining notes are on the crystal's structure and ground state.", "r²SCAN binds monovalent Cu in halides too weakly against divalent Cu and the metal, by 0.3 to 0.5 eV for each Cu atom in our tests against measurement. So it makes the real CuCl, CuBr and CuI unstable, and halides with less Cu too stable.", "r²SCAN+rVV10 puts Cu's and Ag's filled d levels too high, so such a compound's gap is typically 1 to 2 eV too narrow, and can close."], "structure": {"cell": {"a": 7.077, "c": 20.451}, "sites": [["K", "3a", 0, 0, 0], ["Cu", "6c", 0, 0, 0.2313], ["As", "3b", 0, 0, 0.5], ["Br", "18f", 0.0132, 0.3717, 0.0914]], "relaxed_in": "r²SCAN+rVV10", "starting_structure": "a calculated one from the Alexandria database"}, "values": {"refractive_index_at_long_wavelengths": 2.19, "electronic_permittivity": 4.78, "refractive_index_at_589_nm": 2.38, "refractive_index_at_589_nm_by_polarisation": {"across c": 2.49, "along c": 2.13}, "birefringence_at_long_wavelengths": 0.249, "birefringence_at_589_nm": 0.36, "abbe_number": 6.5, "onset_of_direct_absorption_at_1_per_μm_eV": 3.0, "onset_above_band_gap_eV": 0.09, "onset_of_direct_absorption_at_10_per_μm_eV": 3.14, "direct_absorption_at_589_nm_per_μm": 0, "efficiency_of_an_ideal_solar_cell_0.5_μm_thick_by_direct_absorption_percent": 4.5}, "ground_state": {"method": "r²SCAN+rVV10", "program": "dft", "energy_above_hull_meV_per_atom": 86, "magnetic_order": "none"}, "notes_on_the_results": {"notes": ["Every transition is moved up by 1.13 eV, which makes the least direct gap 3.00 eV, as in HSE06. The band gap in HSE06 is 2.91 eV, and without phonons nothing is absorbed between the two.", "The transition across r²SCAN+rVV10's least direct gap, at a point near k = (0, 0, 1), is allowed: its Kane energy 2|p|²/m is 1.25 eV, as a mean over polarisations (1.9 across c and 0.00 along c). That is summed over the 2 transitions within about 0.03 eV of the lowest.", "Some polarisation reaches 1 per μm at 3.00 eV, and at 3.16 eV all of them do, a spread of 0.17 eV. By axis, it is first reached at 3.00 eV across c and 3.16 eV along c.", "Up to 10 eV, the mean ε₂, smoothed by 0.1 eV, has peaks of 7.5 at 3.7 eV, 3.8 at 5.3 eV and 6.5 at 6.3 eV.", "Sunlight (AM1.5G) offers 2.4 mA/cm² above the band gap of 2.91 eV, of which a film 500 nm thick on a mirror, with no reflection at its front, absorbs 1.9 by direct transitions. With only the radiative loss of a perfect absorber with that gap, a film's efficiency would be 4.5%."]}, "run_times": {"this_property": ["HSE06 single point with band energies (10 atoms, 50 k-points, bands at 6 k-points): 28 s on 16 vCPUs (Intel Xeon).", "r²SCAN+rVV10 single point with independent-particle optics (10 atoms, 4×4×4 k-mesh, 105 bands, k·p interpolation between the k-points): 34 s on 4 vCPUs (Intel Xeon).", "r²SCAN+rVV10 single point with independent-particle optics (10 atoms, 4×4×4 k-mesh, 1 k-point for the optics, 20 empty bands): 29 s on 4 vCPUs (Intel Xeon).", "Together these used 12 vCPU-minutes."]}}